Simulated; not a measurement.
{"formula": "MgAg2Ga8", "space_group": "C2/m", "property": "optical response and colour of a metal", "method": {"name": "r²SCAN", "program": "dft", "known_error": "In our tests on 21 metals, its reflectance near 633 nm missed the measured one by 4 percentage points in the median, but by 19 to 28 in copper, TiN and AuAl₂, and in an earlier test by 38 in VN."}, "notes": ["The spectrum is that of independent particles, without local fields or spin–orbit coupling. The free electrons' damping isn't calculated, but taken as 0.1 eV. The transitions between bands are smeared by 0.1 eV, and their lifetimes, which would smooth peaks and dips, are left out.", "A reflectance is a flat surface's at normal incidence, and the colour is that of its mirror reflection in daylight. They and ε are means over polarisations. The film is free-standing and has that mean ε, and the sunlight is AM1.5G. The sphere is far smaller than the wavelength, and a value for a range is a mean over photon energy. The dip is the lowest clear local minimum from 390 to 750 nm, and its place is only rough.", "The lowest plasmon is taken as the first energy at which ε₁ rises through zero with an ε₂ under 2, or under 5 if that zero is sharp. The strongest peak of energy loss can lie far higher. Over 8 eV ε₁ often grazes zero, so the plasmon can be many eV wide, and another zero could have counted. Its energy hasn't been tested against measurement."], "values": {"unscreened_plasma_energy_of_free_electrons_eV": 5.49, "least_unscreened_plasma_energy_over_polarisations_eV": 4.69, "polarisation_of_plasmon_and_onset": "in the direction in which the crystal conducts best", "lowest_plasmon_eV": 12.73, "interband_onset_eV": null, "reflectance_percent": {"450 nm": 73, "550 nm": 71, "633 nm": 72, "650 nm": 72}, "permittivity_at_633_nm": {"ε1": -18, "ε2": 26}, "dip_in_reflectance": {"wavelength_nm": 530, "reflectance_percent": 70}, "interband_ε2": {"0.5 eV": 143, "0.75 eV": 94, "1 eV": 63, "1.25 eV": 46, "1.5 eV": 34, "2 eV": 25, "3 eV": 14, "5 eV": 3.3}, "plasmonic_quality_−ε1/ε2_at_633_nm": 0.69, "colour_CIELAB": {"L*": 87, "a*": 1, "b*": -2, "C*": 2}, "sunlight_absorbed_by_an_opaque_piece_percent": 25, "daylight_through_a_10_nm_film_percent": 16, "width_of_hyperbolic_range_eV": 0.0, "absorption_of_a_small_sphere_in_water_um2_per_um3": {"400 to 700 nm": 8.7, "700 to 1350 nm": 2.8}, "mean_interband_ε2_from_800_to_2500_nm": 71}, "structure": {"cell": {"a": 11.251, "b": 8.346, "c": 4.66, "beta": 100.79}, "sites": [["Mg", "2a", 0, 0, 0], ["Ag", "4i", 0.1327, 0, 0.5711], ["Ga", "4i", 0.2536, 0, 0.1288], ["Ga", "4i", 0.3748, 0, 0.6832], ["Ga", "8j", 0.065, 0.2952, 0.7771]], "relaxed_in": "r²SCAN", "starting_structure": "a calculated one from the Alexandria database"}, "ground_state": {"method": "r²SCAN", "program": "dft", "energy_above_hull_meV_per_atom": 122, "magnetic_order": "none"}, "notes_on_the_results": {"notes": ["The free electrons' plasma energy is 5.49 eV (6.5 at 21° from c, 5.2 along b and 4.7 at 11° from a). The plasmon is given for light polarised in the direction in which the crystal conducts best. With the transitions between bands, the lowest plasmon lies at 12.73 eV, where that polarisation's ε₁ rises through zero and ε₂, with the free electrons' part, is 0.39.", "For light polarised in the direction in which the crystal conducts best, the ε₂ of the transitions between bands is already over 1 at 0.3 eV, the lowest energy that is looked at, so no onset is given. A clear window, in which it stays under 1 just above the plasmon, is looked for only where the plasmon lies under 5 eV.", "At 633 nm, by axis, ε is −38 + 22i nearly perpendicular to the ab plane, −11 + 27i along b and −5.3 + 29i at 7° from a. Depending on the polarisation, the reflectance runs from 63 to 86%, a contrast of 23 points.", "The absorption of a small sphere of it in water has no strong, clear peak between 0.5 and 5 eV, but rises to 101 μm² per μm³ by 5 eV. The sphere's plasmon needs ε₁ near −3.5 and a small ε₂."]}, "run_times": {"this_property": ["r²SCAN single point with independent-particle optics (11 atoms, 288 k-points, 72-point k-mesh for the optics, 140 bands, k·p interpolation between the k-points): 48 s on 16 vCPUs (Intel Xeon)."]}}